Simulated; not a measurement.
{"reaction": "GeH2Cl2 → GeH2Cl + Cl", "what": "Loss of Cl from dichlorogermane as a radical, in the gas", "about": "Each species is calculated as one uncharged molecule in vacuum, in its lowest form found, whatever its form in a real solid, liquid or vapour. Molecules are chosen to fill series, and some have never been made.", "series": ["Loss of Cl from MH2Cl2 as a radical, in the gas", "Loss of X from GeH2X2 as a radical, in the gas", "Loss of Cl from GeCl2Z2 as a radical, in the gas", "Loss of Cl from GeClₙH₄₋ₙ as a radical, in the gas"], "method": {"program": "The DFT code, in Gaussian basis sets, with all electrons and scalar relativity (X2C).", "structures": "Shapes, conformers and spins were searched with the learned potential OrbMol-v2. The lowest few of each spin were then relaxed in PBE0-D3(BJ), which also gave the harmonic vibrations. That used x2c-TZVPPall on C and H, and the energies' basis on other atoms.", "energies": "Single points on those structures, each with a search for lower electronic states, in x2c-TZVPPall (quadruple zeta from K on) with added diffuse functions, and with no counterpoise correction. Open shells are unrestricted, and so is a singlet where that lowers it. Each species has the spin that is lowest in ωB97M-V, which is the main method. ωB97M(2) is a double hybrid.", "CCSD(T)": "On restricted Hartree–Fock orbitals, in x2c-TZVPPall, plus MP2's change on going to x2c-QZVPPall with added diffuse functions. Hf to Hg instead have cc-pwCVTZ-PP and cc-pwCVQZ-PP, with core potentials. The valence is correlated, with any shells just under it, and the rest is frozen. It isn't extrapolated to a complete basis.", "thermal_terms": "An ideal gas at 1 bar, of rigid rotors with PBE0-D3(BJ)'s unscaled harmonic vibrations. The entropy of modes under about 100 cm⁻¹ is damped by Grimme's formula. Only one conformer counts, so entropies and free energies of floppy molecules are rough. All the methods share these terms, and the spin–orbit shift.", "charges_and_bond_orders": "Intrinsic charges and spin populations come from the DFT code's own form of intrinsic atomic orbitals, and bond orders are Wiberg–Mayer indices in similar orbitals.", "spin_orbit_coupling": "Only degenerate radicals' first-order lowering is counted, from their PBE0 orbitals, or for a free atom from the DFT code's built-in PBE atom."}, "check_against_measurements": "On 36 measured main-group bond enthalpies (nearly all to H, halogens or alkyls, and none of them to Ga or In), ωB97M-V is off by a mean of 10 kJ/mol (3.1%), and passes the marks that were set beforehand. Its changes between like molecules are 18% off, and 40 of the 40 clear ones have the right sign. The other methods' mean errors are PBE0-D3(BJ) 4.7% on 39, r²SCAN-D4 5.4% on 39, ωB97M(2) 3.3%, CCSD(T) 3.3% on 38. Cases that the two ωB97M functionals were probably fitted to don't count for those.", "check_of_the_search": "Of 139 random reactions that were searched again, with 2.5 times the effort and other random starts, 0 of 263 species and 2 of 32 saddles came out over 4 kJ/mol lower. The largest fall in a barrier was 41 kJ/mol (13%). The reaction enthalpies moved by a mean of 0.1 kJ/mol (0.04%). That leaves out 1 whose repeat hadn't ended.", "products_less_reactants": {"enthalpy_at_298_K_kJ_per_mol": {"ωB97M-V": 396.5, "PBE0-D3(BJ)": 394.1, "r²SCAN-D4": 392.2, "ωB97M(2)": 400.9, "CCSD(T)": 395.6}, "agreement": "The 5 values agree on its sign. They span 9 kJ/mol, or 2% of ωB97M-V's.", "its_parts_kJ_per_mol": {"ωB97M-V electronic energy": 405.9, "spin–orbit shift": -3.7, "PBE0-D3(BJ) zero-point energy": -9.3, "heating to 298 K": 3.5}, "PBE0-D3(BJ)_entropy_at_298_K_J_per_mol_K": 140, "ωB97M-V_Gibbs_energy_at_1_bar_kJ_per_mol": {"298 K": 355, "500 K": 326, "700 K": 298}, "D3(BJ)_dispersion's_part_of_PBE0's_value_kJ_per_mol": 4.9}, "the_broken_bond_in_PBE0-D3(BJ)": {"ligand": "Cl", "distances_Å": {"Ge–Cl": 2.137}, "bond_order": 0.9, "relaxed_force_constant_N_per_m": 257, "ligand's_intrinsic_charge_e": -0.31, "ligand's_Bader_charge_e": -0.56, "electronic_energy_to_part_the_unrelaxed_fragments_kJ_per_mol": 404, "their_relaxation_afterwards_kJ_per_mol": {"the rest": -2, "the ligand": 0}}, "ceilings_on_the_rate": {"method": "A rough ceiling, as no path was searched: the equilibrium constant, times the rate at which the two products would rejoin if every collision of hard spheres 5 Å across did so, and at most kT/h. A barrier to rejoining, a change of spin or the need to line up makes the real rate lower, perhaps by powers of ten. It's the forward rate alone, in the high-pressure limit, so a small molecule at a reactor's pressure can be far slower, and a surface far faster. The rates aren't checked against measurements, and an error of 10 kJ/mol changes one 8-fold at 300 °C. The methods share their entropies, whose error can be tenfold too, and isn't in the spread.", "200 °C": {"log10_of_the_rate_per_s": {"ωB97M-V": -26.6, "PBE0-D3(BJ)": -26.3, "r²SCAN-D4": -26.1, "ωB97M(2)": -27.1, "CCSD(T)": -26.5}, "spread_across_methods_in_powers_of_ten": 1.0, "in_ωB97M-V": {"set_by": "the products' parting", "ΔH_kJ_per_mol": 397, "log10_of_the_prefactor_of_exp(−ΔH/RT)_per_s": 17.3}}, "300 °C": {"log10_of_the_rate_per_s": {"ωB97M-V": -19.0, "PBE0-D3(BJ)": -18.7, "r²SCAN-D4": -18.6, "ωB97M(2)": -19.4, "CCSD(T)": -18.9}, "spread_across_methods_in_powers_of_ten": 0.8, "in_ωB97M-V": {"set_by": "the products' parting", "ΔH_kJ_per_mol": 397, "log10_of_the_prefactor_of_exp(−ΔH/RT)_per_s": 17.2}}, "400 °C": {"log10_of_the_rate_per_s": {"ωB97M-V": -13.6, "PBE0-D3(BJ)": -13.4, "r²SCAN-D4": -13.3, "ωB97M(2)": -14.0, "CCSD(T)": -13.5}, "spread_across_methods_in_powers_of_ten": 0.7, "in_ωB97M-V": {"set_by": "the products' parting", "ΔH_kJ_per_mol": 397, "log10_of_the_prefactor_of_exp(−ΔH/RT)_per_s": 17.2}}}, "species": [{"species": "GeH2Cl2", "name": "dichlorogermane", "formula": "H2Cl2Ge", "spin": "singlet", "starts_relaxed": {"by the learned potential": 16, "by DFT, until clearly higher": 3}, "in_PBE0-D3(BJ)": {"bonds_to_the_centre": [{"ligand": "H", "count": 2, "distances_Å": {"Ge–H": 1.519}, "bond_order": 0.91, "relaxed_force_constant_N_per_m": 281, "ligand's_intrinsic_charge_e": -0.07}, {"ligand": "Cl", "count": 2, "distances_Å": {"Ge–Cl": 2.137}, "bond_order": 0.9, "relaxed_force_constant_N_per_m": 257, "ligand's_intrinsic_charge_e": -0.31}], "angles_degrees": {"Cl–Ge–Cl": [108], "Cl–Ge–H": [108], "H–Ge–H": [116]}, "centre's_charge_e": {"intrinsic": 0.78, "Bader": 1.7}, "dipole_moment_D": 2.02, "highest_filled_level_eV": -9.02, "orbital_gap_eV": 7.95, "zero_point_energy_kJ_per_mol": 49.0, "entropy_at_298_K_J_per_mol_K": 301, "strongest_harmonic_infrared_bands_[cm⁻¹,km/mol]": [[433, 99], [776, 106], [854, 68], [2188, 49], [2204, 67]], "atoms_Å": "Ge 0.000 0.000 0.000; H -0.116 -1.087 -1.054; H -1.296 0.671 0.420; Cl 0.895 -0.859 1.740; Cl 1.318 1.508 -0.747"}}, {"species": "GeH2Cl", "name": "chlorodihydridogermanium", "formula": "H2ClGe", "spin": "doublet", "⟨S²⟩_in_ωB97M-V": 0.752, "starts_relaxed": {"by the learned potential": 16, "by DFT, until clearly higher": 3}, "in_PBE0-D3(BJ)": {"bonds_to_the_centre": [{"ligand": "H", "count": 2, "distances_Å": {"Ge–H": 1.539}, "bond_order": 0.94, "relaxed_force_constant_N_per_m": 250, "ligand's_intrinsic_charge_e": -0.07}, {"ligand": "Cl", "count": 1, "distances_Å": {"Ge–Cl": 2.155}, "bond_order": 0.99, "relaxed_force_constant_N_per_m": 242, "ligand's_intrinsic_charge_e": -0.31}], "angles_degrees": {"Cl–Ge–H": [107], "H–Ge–H": [113]}, "centre's_charge_e": {"intrinsic": 0.45, "Bader": 1.16}, "centre's_intrinsic_spin_population": 0.82, "dipole_moment_D": 1.83, "highest_filled_level_eV": -6.69, "orbital_gap_eV": 3.33, "zero_point_energy_kJ_per_mol": 39.7, "entropy_at_298_K_J_per_mol_K": 275, "strongest_harmonic_infrared_bands_[cm⁻¹,km/mol]": [[415, 55], [660, 30], [829, 55], [2046, 64], [2104, 131]], "atoms_Å": "Ge 0.000 0.000 0.000; H -0.941 0.730 0.975; H 0.000 0.631 -1.404; Cl 1.995 0.237 0.779"}}, {"species": "Cl", "name": "chlorine atom", "formula": "Cl", "smiles": "[Cl]", "spin": "doublet", "⟨S²⟩_in_ωB97M-V": 0.752}], "run_times": ["search over shapes, conformers and spins, with the learned potential OrbMol-v2, 2 runs (4 to 5 atoms): 15 to 24 s each on 4 vCPUs (AMD EPYC).", "PBE0-D3(BJ) relaxations and vibrations, in the DFT code, 3 runs (1 to 5 atoms): 5 to 127 s each on 4 vCPUs (AMD EPYC, Intel Xeon).", "single points in four functionals, with PBE0's charges and bond orders, in the DFT code, 3 runs (1 to 5 atoms): 7 to 36 s each on 4 vCPUs (AMD EPYC, Intel Xeon).", "CCSD(T) in a triple-zeta basis, and MP2 in a quadruple-zeta one, in the DFT code (5 atoms): 17 s on 8 vCPUs (AMD EPYC).", "CCSD(T) in a triple-zeta basis, and MP2 in a quadruple-zeta one, in the DFT code, 2 runs (1 to 4 atoms): 4 to 22 s each on 4 vCPUs (AMD EPYC).", "PBE0-D3(BJ) single points of the two unrelaxed fragments, in the DFT code (4 atoms): 6 s on 4 vCPUs (AMD EPYC)."]}